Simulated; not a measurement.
{"reaction": "Co(MeCp)(CO)2 → Co(CO)2 + MeCp", "what": "Loss of MeCp from dicarbonyl(methylcyclopentadienyl)cobalt as a radical, in the gas", "ligands": {"MeCp": "methylcyclopentadienyl", "CO": "carbonyl"}, "about": "Each species is calculated as one uncharged molecule in vacuum, in its lowest form found, whatever its form in a real solid, liquid or vapour. Molecules are chosen to fill series, and some have never been made.", "series": ["Loss of MeCp from M(MeCp)(CO)2 as a radical, in the gas", "Loss of X from Co(CO)2X as a radical, in the gas"], "method": {"program": "The DFT code, in Gaussian basis sets, with all electrons and scalar relativity (X2C).", "structures": "Shapes, conformers and spins were searched with the learned potential OrbMol-v2. The lowest few of each spin were then relaxed in PBE0-D3(BJ), which also gave the harmonic vibrations. That used x2c-TZVPPall on C and H, and the energies' basis on other atoms.", "energies": "Single points on those structures, each with a search for lower electronic states, in x2c-TZVPPall (quadruple zeta from K on) with added diffuse functions, and with no counterpoise correction. Open shells are unrestricted, and so is a singlet where that lowers it. Each species has the spin that is lowest in ωB97M-V, which is the main method. ωB97M(2) is a double hybrid. Its second-order term can fail badly for a partly filled d shell, above all in the first row.", "CCSD(T)": "On restricted Hartree–Fock orbitals, in x2c-TZVPPall, plus MP2's change on going to x2c-QZVPPall with added diffuse functions. Hf to Hg instead have cc-pwCVTZ-PP and cc-pwCVQZ-PP, with core potentials. The valence is correlated, with any shells just under it, and the rest is frozen. It isn't extrapolated to a complete basis.", "thermal_terms": "An ideal gas at 1 bar, of rigid rotors with PBE0-D3(BJ)'s unscaled harmonic vibrations. The entropy of modes under about 100 cm⁻¹ is damped by Grimme's formula. Only one conformer counts, so entropies and free energies of floppy molecules are rough. All the methods share these terms, and the spin–orbit shift.", "charges_and_bond_orders": "Intrinsic charges and spin populations come from the DFT code's own form of intrinsic atomic orbitals, and bond orders are Wiberg–Mayer indices in similar orbitals.", "spin_orbit_coupling": "Only degenerate radicals' first-order lowering is counted, from their PBE0 orbitals, or for a free atom from the DFT code's built-in PBE atom."}, "check_against_measurements": "This reaction counts as unchecked, as the check had too few cases like it. On 30 measured transition metals' bond enthalpies (nearly all to F, Cl or methyl, and none of them to Zr or Hf), ωB97M-V is off by a mean of 18 kJ/mol (4.8%), and passes the marks that were set beforehand.", "check_of_the_search": "Of 139 random reactions that were searched again, with 2.5 times the effort and other random starts, 0 of 263 species and 2 of 32 saddles came out over 4 kJ/mol lower. The largest fall in a barrier was 41 kJ/mol (13%). The reaction enthalpies moved by a mean of 0.1 kJ/mol (0.04%). That leaves out 1 whose repeat hadn't ended.", "doubts": ["Some of these results are doubtful; see the notes after them."], "products_less_reactants": {"enthalpy_at_298_K_kJ_per_mol": {"ωB97M-V": 318.7, "PBE0-D3(BJ)": 322.6, "r²SCAN-D4": 361.3, "ωB97M(2)": 474.3, "CCSD(T)": 393.7}, "agreement": "The 5 values agree on its sign. They span 156 kJ/mol, or 49% of ωB97M-V's.", "its_parts_kJ_per_mol": {"ωB97M-V electronic energy": 339.3, "spin–orbit shift": -5.8, "PBE0-D3(BJ) zero-point energy": -20.4, "heating to 298 K": 5.6}, "PBE0-D3(BJ)_entropy_at_298_K_J_per_mol_K": 194, "ωB97M-V_Gibbs_energy_at_1_bar_kJ_per_mol": {"298 K": 261, "500 K": 221, "700 K": 182}, "D3(BJ)_dispersion's_part_of_PBE0's_value_kJ_per_mol": 16.1}, "the_broken_bond_in_PBE0-D3(BJ)": {"ligand": "MeCp", "binds": "by 5 of its 5 possible donor atoms", "distances_Å": {"Co–C": [2.05, 2.072, 2.084, 2.085, 2.093]}, "sum_of_those_bonds'_orders": 1.04, "ligand's_intrinsic_charge_e": -0.37, "ligand's_Bader_charge_e": -0.21, "electronic_energy_to_part_the_unrelaxed_fragments_kJ_per_mol": 436, "their_relaxation_afterwards_kJ_per_mol": {"the rest": -80, "the ligand": -12}}, "ceilings_on_the_rate": {"method": "A rough ceiling, as no path was searched: the equilibrium constant, times the rate at which the two products would rejoin if every collision of hard spheres 5 Å across did so, and at most kT/h. A barrier to rejoining, a change of spin or the need to line up makes the real rate lower, perhaps by powers of ten. It's the forward rate alone, in the high-pressure limit, so a small molecule at a reactor's pressure can be far slower, and a surface far faster. The rates aren't checked against measurements, and an error of 10 kJ/mol changes one 8-fold at 300 °C. The methods share their entropies, whose error can be tenfold too, and isn't in the spread.", "200 °C": {"log10_of_the_rate_per_s": {"ωB97M-V": -15.3, "PBE0-D3(BJ)": -15.7, "r²SCAN-D4": -20.0, "ωB97M(2)": -32.5, "CCSD(T)": -23.6}, "spread_across_methods_in_powers_of_ten": 17.2, "in_ωB97M-V": {"set_by": "the products' parting", "ΔH_kJ_per_mol": 320, "log10_of_the_prefactor_of_exp(−ΔH/RT)_per_s": 20.0}}, "300 °C": {"log10_of_the_rate_per_s": {"ωB97M-V": -9.2, "PBE0-D3(BJ)": -9.5, "r²SCAN-D4": -13.0, "ωB97M(2)": -23.3, "CCSD(T)": -16.0}, "spread_across_methods_in_powers_of_ten": 14.2, "in_ωB97M-V": {"set_by": "the products' parting", "ΔH_kJ_per_mol": 320, "log10_of_the_prefactor_of_exp(−ΔH/RT)_per_s": 20.0}}, "400 °C": {"log10_of_the_rate_per_s": {"ωB97M-V": -4.9, "PBE0-D3(BJ)": -5.2, "r²SCAN-D4": -8.2, "ωB97M(2)": -16.9, "CCSD(T)": -10.7}, "spread_across_methods_in_powers_of_ten": 12.1, "in_ωB97M-V": {"set_by": "the products' parting", "ΔH_kJ_per_mol": 320, "log10_of_the_prefactor_of_exp(−ΔH/RT)_per_s": 20.0}}}, "species": [{"species": "Co(MeCp)(CO)2", "name": "dicarbonyl(methylcyclopentadienyl)cobalt", "formula": "C8H7CoO2", "spin": "singlet", "spins_tried": ["singlet", "triplet"], "starts_relaxed": {"by the learned potential": 50, "by DFT, until clearly higher": 6}, "in_PBE0-D3(BJ)": {"bonds_to_the_centre": [{"ligand": "MeCp", "count": 1, "binds": "by 5 of its 5 possible donor atoms", "distances_Å": {"Co–C": [2.05, 2.072, 2.084, 2.085, 2.093]}, "sum_of_those_bonds'_orders": 1.04, "ligand's_intrinsic_charge_e": -0.37}, {"ligand": "CO", "count": 2, "distances_Å": {"Co–C": 1.721}, "bond_order": 0.97, "relaxed_force_constant_N_per_m": 358, "ligand's_intrinsic_charge_e": -0.14}], "angles_degrees": {"C–Co–C": [93], "C–Co–MeCp": [133, 134]}, "centre's_charge_e": {"intrinsic": 0.65, "Bader": 0.59}, "dipole_moment_D": 2.86, "highest_filled_level_eV": -6.0, "orbital_gap_eV": 5.15, "zero_point_energy_kJ_per_mol": 341.6, "entropy_at_298_K_J_per_mol_K": 431, "strongest_harmonic_infrared_bands_[cm⁻¹,km/mol]": [[593, 53], [657, 38], [840, 40], [2083, 935], [2131, 951]], "atoms_Å": "Co 0.000 0.000 0.000; C 1.752 -1.128 0.196; C 0.790 -1.527 1.156; C 0.975 -1.557 2.634; C -0.366 -2.004 0.447; C -0.131 -1.861 -0.928; C 1.170 -1.286 -1.085; H 2.731 -0.729 0.410; H 0.032 -1.397 3.157; H 1.680 -0.793 2.961; H 1.364 -2.530 2.945; H -1.266 -2.379 0.909; H -0.816 -2.102 -1.725; H 1.634 -1.035 -2.026; C -0.682 0.960 1.256; O -1.130 1.583 2.103; C -0.234 1.235 -1.180; O -0.381 2.052 -1.965"}}, {"species": "Co(CO)2", "name": "dicarbonylcobalt", "formula": "C2CoO2", "spin": "doublet", "⟨S²⟩_in_ωB97M-V": 0.777, "starts_relaxed": {"by the learned potential": 16, "by DFT, until clearly higher": 5}, "in_PBE0-D3(BJ)": {"bonds_to_the_centre": [{"ligand": "CO", "count": 2, "distances_Å": {"Co–C": 1.78}, "bond_order": 0.84, "relaxed_force_constant_N_per_m": 259, "ligand's_intrinsic_charge_e": -0.08}], "angles_degrees": {"C–Co–C": [180]}, "centre's_charge_e": {"intrinsic": 0.16, "Bader": 0.4}, "centre's_intrinsic_spin_population": 1.19, "dipole_moment_D": 0.01, "highest_filled_level_eV": -5.73, "orbital_gap_eV": 3.26, "zero_point_energy_kJ_per_mol": 40.2, "entropy_at_298_K_J_per_mol_K": 304, "strongest_harmonic_infrared_bands_[cm⁻¹,km/mol]": [[386, 36], [499, 248], [2084, 2636]], "atoms_Å": "Co 0.000 0.000 0.000; C -0.997 -1.426 -0.377; O -1.634 -2.336 -0.617; C 0.994 1.426 0.385; O 1.628 2.336 0.633"}}, {"species": "MeCp", "name": "methylcyclopentadienyl radical", "formula": "C6H7", "smiles": "CC1=CC=C[CH]1", "spin": "doublet", "⟨S²⟩_in_ωB97M-V": 0.765}], "notes_on_the_results": {"doubts": ["ωB97M-V's reaction energy is 75 kJ/mol below CCSD(T)'s 414 (both electronic), so the main value is unsure.", "The reaction energy by ωB97M(2) lies 113 kJ/mol outside the range of ωB97M-V, PBE0-D3(BJ) and r²SCAN-D4. Either side may be wrong, as where one determinant describes a species badly.", "CCSD(T) is unsure for Co(MeCp)(CO)2, whose T1 diagnostic is 0.042."]}, "run_times": ["search over shapes, conformers and spins, with the learned potential OrbMol-v2, 3 runs (5 to 18 atoms): 16 to 127 s each on 4 vCPUs (AMD EPYC).", "PBE0-D3(BJ) relaxations and vibrations, in the DFT code (18 atoms): 980 s on 8 vCPUs (AMD EPYC).", "single points in four functionals, with PBE0's charges and bond orders, in the DFT code (18 atoms): 410 s on 8 vCPUs (AMD EPYC).", "PBE0-D3(BJ) relaxations and vibrations, in the DFT code, 2 runs (5 to 13 atoms): 57 to 791 s each on 4 vCPUs (AMD EPYC).", "single points in four functionals, with PBE0's charges and bond orders, in the DFT code, 2 runs (5 to 13 atoms): 67 to 171 s each on 4 vCPUs (AMD EPYC).", "CCSD(T) in a triple-zeta basis, and MP2 in a quadruple-zeta one, in the DFT code (18 atoms): 650 s on 32 vCPUs (AMD EPYC).", "CCSD(T) in a triple-zeta basis, and MP2 in a quadruple-zeta one, in the DFT code (5 atoms): 229 s on 8 vCPUs (AMD EPYC).", "CCSD(T) in a triple-zeta basis, and MP2 in a quadruple-zeta one, in the DFT code (13 atoms): 118 s on 16 vCPUs (AMD EPYC).", "PBE0-D3(BJ) single points of the two unrelaxed fragments, in the DFT code (5 atoms): 12 s on 8 vCPUs (AMD EPYC)."]}